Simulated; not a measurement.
{"material": "amorphous SiO₂/largely crystalline HfO₂ with an oxide layer of 75% Y and 25% P", "family": "dipole layers between amorphous silica and largely crystalline hafnia", "design": {"dopant": "P", "codopant": "Y", "share": 75}, "added_cations_1e14_per_cm2": {"P": 1.81, "Y": 5.44}, "method": "Learned potentials made this structure. NEP89 quenched the two films, and PET-MAD relaxed them, and then, with every mass set to 25 u, melted the middle of the stack at 5000 K, held it at 3200 K for 4.5 ps, cooled it to 1400 K in 9 ps and then to 100 K, and relaxed it. r²SCAN at 500 eV (PAW, Γ point, dipole correction) then relaxed it for up to 12 steps, towards 0.12 eV/Å. Atoms tagged 0 stayed where the potentials put them, and those tagged 2 moved as one body. The undoped stacks' and crystalline oxides' values were calculated beforehand in the DFT code, with the same PAW files. A threshold shift is the vacuum step of a blank, which is the same stack with a layer of HfO₂, less this stack's. In trials with P alone, no chain of bonds joined the silica to the hafnia in 3 of 16 cells. The shift of such a cell is that of two separate faces with the oxide between them, and not of a bonded gate stack.", "check_against_measurements": "This method missed its check: for six elements, differences between mean shifts were 0.32 V off, where 0.25 was allowed and predicting no change gives 0.44. That supports a large change's direction, and not its size. The other quantities are unchecked. No measured shift was compared for P. Measured with Y alone, in other stacks: −0.14 V for 0.1 nm of its oxide, and −0.22 V for 0.7 nm (Zheng et al., IEEE Transactions on Electron Devices, 2022).", "limits": "There is no silicon channel, gate metal or fixed charge, and the layer was put at the interface by hand. The potentials have no explicit long-range electrostatics. PET-MAD's energies favour large dipoles more than r²SCAN's do, so it probably exaggerates differences between layers. The slab's free faces can set its gap. The melt's height is fixed by an assumed volume for each oxide, which the added thickness mostly repeats.", "note": "This is one small glass. Its step scatters from glass to glass by 0.6 to 1.2 V, depending on the layer, so only the mean of many is a prediction. A state's shares are as the DFT code divides it among the atoms, and another division would give other shares.", "zero_of_the_shifts": "The blank only adds HfO₂ to HfO₂, which should shift nothing, yet its vacuum step lies 0.26 ± 0.05 V from that of the stack with no layer, for an unknown cause. So the zero of these shifts is unsure by about that much, and those from the blank were mostly more negative than the measured ones.", "threshold_shift_of_all_cells_V": {"mean": -0.339, "standard_error": 0.076, "cells": 128, "mean_from_the_stack_with_no_layer": -0.074}, "r2SCAN": {"vacuum_step_hafnia_less_silica_eV": -2.328, "slab_gap_eV": 3.757, "highest_filled_state_shares": {"O": 0.95, "Si": 0.04, "Hf": 0.0, "Y": 0.01, "P": 0.0}, "lowest_empty_state_shares": {"O": 0.44, "Si": 0.0, "Hf": 0.55, "Y": 0.01, "P": 0.0}, "threshold_shift_V": 0.467, "largest_force_left_eV_per_angstrom": 0.109, "dopants": {"P": {"effective_coordination_number": 3.98, "oxygen_bond_angstrom": 1.534, "share_of_its_oxygens_on_Si": 0.25, "share_of_its_oxygens_on_Hf": 0.38}, "Y": {"effective_coordination_number": 4.82, "oxygen_bond_angstrom": 2.232, "share_of_its_oxygens_on_Si": 0.36, "share_of_its_oxygens_on_Hf": 0.56}}, "Si_O_Si_bridges": 41, "oxygens_on_one_Si": 14, "O_O_bonds": 0}, "structure_from_the_learned_potentials": {"cell_angstrom": [10.5, 10.5, 29.0], "elements": "O O O O Si O Si O O O O O Si O O Si Si Si O Si Si O O O Si O Si O O Si O O O Si O O O O O Si Si O O Si O O O O O Si Si O O O O O O Si Si O Si O O O Si Si O O Si O O Si O Hf Hf O O O O O O O O O O O O Hf O O Hf Hf O O O Hf Hf O O Hf O Hf Hf O Hf Hf Hf Hf O O Hf O Hf O O O O O O O O O O Hf O O O O Hf Hf Hf Hf O O O O Hf O Hf O O Hf O O O Y O O Y Y O Y O Y O O O O P O O O Y O O P", "tags": "0100111100100001010001101111000100100000111011001000101111110001101011012121122222111221122212221112111211211122221211112111212221121222222121111111111111111111111111", "positions_angstrom": [[7.958, 3.794, 7.386], [6.2, 8.765, 9.83], [5.118, 6.359, 5.086], [9.864, 5.05, 5.835], [2.883, 9.721, 9.302], [0.732, 2.864, 9.485], [4.717, 0.9, 12.455], [7.012, 10.428, 11.84], [9.252, 0.925, 7.537], [0.346, 1.408, 5.404], [5.503, 1.076, 13.842], [6.62, 9.999, 7.4], [1.799, 3.466, 8.348], [5.679, 4.941, 7.174], [5.818, 0.955, 5.226], [1.785, 7.498, 10.89], [1.825, 1.175, 6.082], [6.065, 9.193, 11.388], [1.164, 7.209, 6.292], [4.845, 2.131, 5.777], [5.746, 4.946, 5.542], [6.356, 3.52, 9.454], [7.541, 2.606, 11.63], [1.703, 10.051, 6.087], [1.034, 1.386, 10.073], [4.675, 9.872, 11.876], [8.169, 7.475, 12.15], [5.545, 4.541, 11.692], [5.318, 7.782, 7.415], [0.31, 5.913, 6.866], [3.46, 8.271, 5.74], [3.176, 3.716, 9.086], [8.858, 8.914, 8.566], [5.643, 9.071, 8.348], [2.625, 8.889, 10.658], [2.117, 8.838, 8.166], [7.311, 4.863, 5.077], [4.976, 3.59, 5.025], [1.847, 2.175, 7.37], [2.095, 8.552, 6.567], [9.54, 7.543, 9.236], [8.977, 8.789, 12.89], [8.077, 0.81, 9.778], [9.296, 1.217, 5.907], [3.136, 1.154, 12.897], [5.035, 2.027, 11.315], [4.357, 10.012, 8.666], [9.771, 6.56, 7.892], [8.576, 7.193, 10.569], [6.4, 3.652, 7.858], [5.002, 7.804, 5.815], [8.697, 2.614, 5.331], [0.447, 7.702, 9.966], [8.28, 0.032, 5.358], [10.497, 0.209, 9.715], [9.306, 0.853, 12.293], [1.079, 1.681, 11.698], [9.132, 0.016, 8.841], [8.013, 1.087, 11.365], [2.698, 6.321, 10.348], [6.719, 10.214, 5.762], [3.318, 1.574, 5.504], [5.481, 2.404, 7.287], [1.385, 7.185, 12.428], [9.581, 10.256, 13.439], [8.514, 4.124, 5.889], [2.444, 0.75, 9.645], [6.064, 8.851, 5.138], [6.164, 3.24, 11.042], [6.591, 7.888, 12.183], [1.253, 4.799, 7.599], [0.748, 0.655, 18.806], [6.239, 2.437, 22.151], [8.808, 9.28, 19.886], [7.704, 2.434, 23.544], [1.624, 9.773, 18.731], [2.397, 4.351, 19.662], [0.986, 5.937, 22.154], [0.986, 9.441, 22.151], [0.989, 2.44, 22.161], [8.962, 9.45, 21.953], [3.75, 7.691, 23.91], [6.799, 0.832, 16.648], [5.222, 6.274, 18.358], [6.8, 2.571, 18.624], [6.556, 4.182, 23.973], [3.713, 9.451, 21.954], [4.895, 1.136, 15.729], [9.448, 2.751, 18.251], [3.748, 4.189, 23.921], [5.126, 7.685, 22.444], [7.708, 5.934, 23.542], [7.627, 7.655, 19.692], [1.311, 7.69, 23.963], [8.964, 2.438, 21.962], [5.12, 0.687, 22.443], [6.69, 7.536, 17.802], [4.335, 1.442, 17.886], [7.686, 0.524, 19.833], [10.37, 0.69, 22.446], [1.355, 3.466, 16.842], [3.734, 5.991, 19.795], [8.439, 2.597, 19.936], [6.561, 7.685, 23.969], [0.728, 3.946, 18.57], [8.728, 1.622, 16.437], [7.709, 9.439, 23.54], [6.061, 0.64, 18.606], [10.22, 0.561, 20.098], [0.032, 5.896, 18.374], [2.458, 5.937, 23.54], [6.236, 9.436, 22.154], [2.457, 2.438, 23.548], [8.996, 4.189, 23.917], [10.396, 5.614, 15.113], [1.304, 0.687, 23.972], [4.07, 2.979, 15.488], [2.49, 7.334, 19.006], [7.835, 5.691, 17.992], [10.041, 4.13, 20.342], [8.995, 0.686, 23.918], [10.185, 7.706, 20.316], [4.928, 4.171, 20.218], [8.958, 5.966, 19.793], [6.553, 0.687, 23.969], [7.561, 4.422, 20.153], [3.746, 0.69, 23.916], [1.308, 4.191, 23.975], [10.373, 7.69, 22.441], [6.277, 4.496, 18.526], [0.7, 7.868, 18.068], [10.372, 4.186, 22.449], [9.164, 0.361, 14.902], [8.963, 5.94, 21.957], [9.0, 7.691, 23.91], [3.716, 5.935, 21.957], [2.457, 9.442, 23.538], [3.713, 2.442, 21.962], [5.12, 4.183, 22.448], [0.982, 8.274, 16.162], [6.237, 5.933, 22.158], [3.653, 2.604, 19.512], [4.738, 7.625, 20.447], [0.113, 0.786, 17.298], [4.728, 0.817, 20.251], [8.157, 5.427, 15.267], [3.447, 5.323, 15.789], [1.729, 1.922, 19.177], [3.509, 4.563, 10.964], [1.547, 4.284, 14.987], [3.464, 10.414, 15.7], [1.358, 10.436, 15.617], [7.295, 7.341, 16.011], [3.647, 9.255, 19.653], [8.588, 6.357, 13.22], [0.602, 9.769, 13.696], [9.452, 8.9, 18.081], [1.231, 2.03, 14.228], [1.943, 2.118, 12.882], [5.572, 9.226, 18.27], [4.215, 3.954, 17.828], [8.5, 3.254, 15.573], [0.135, 7.506, 14.05], [2.351, 3.592, 12.723], [5.921, 4.553, 16.266], [4.398, 4.264, 16.292]]}, "structure_after_r2SCAN": {"cell_angstrom": [10.5, 10.5, 29.0], "elements": "O O O O Si O Si O O O O O Si O O Si Si Si O Si Si O O O Si O Si O O Si O O O Si O O O O O Si Si O O Si O O O O O Si Si O O O O O O Si Si O Si O O O Si Si O O Si O O Si O Hf Hf O O O O O O O O O O O O Hf O O Hf Hf O O O Hf Hf O O Hf O Hf Hf O Hf Hf Hf Hf O O Hf O Hf O O O O O O O O O O Hf O O O O Hf Hf Hf Hf O O O O Hf O Hf O O Hf O O O Y O O Y Y O Y O Y O O O O P O O O Y O O P", "tags": "0100111100100001010001101111000100100000111011001000101111110001101011012121122222111221122212221112111211211122221211112111212221121222222121111111111111111111111111", "positions_angstrom": [[7.958, 3.794, 7.386], [6.227, 8.65, 9.781], [5.118, 6.359, 5.086], [9.864, 5.05, 5.835], [2.87, 9.76, 9.272], [0.663, 2.859, 9.415], [4.72, 0.699, 12.215], [7.078, 10.2, 11.811], [9.252, 0.925, 7.537], [0.346, 1.408, 5.404], [5.55, 0.978, 13.551], [6.62, 9.999, 7.4], [1.799, 3.466, 8.348], [5.679, 4.941, 7.174], [5.818, 0.955, 5.226], [1.917, 7.476, 10.64], [1.825, 1.175, 6.082], [6.119, 8.99, 11.351], [1.164, 7.209, 6.292], [4.845, 2.131, 5.777], [5.746, 4.946, 5.542], [6.385, 3.521, 9.448], [7.436, 2.454, 11.635], [1.703, 10.051, 6.087], [0.995, 1.382, 9.974], [4.707, 9.616, 11.817], [8.211, 7.273, 12.014], [5.355, 4.259, 11.701], [5.318, 7.782, 7.415], [0.31, 5.913, 6.866], [3.46, 8.271, 5.74], [3.107, 3.725, 9.205], [8.858, 8.914, 8.566], [5.643, 9.071, 8.348], [2.524, 8.993, 10.657], [2.117, 8.838, 8.166], [7.311, 4.863, 5.077], [4.976, 3.59, 5.025], [1.847, 2.175, 7.37], [2.095, 8.552, 6.567], [9.54, 7.53, 9.194], [9.066, 8.555, 12.709], [8.017, 0.751, 9.748], [9.296, 1.217, 5.907], [3.142, 0.971, 12.612], [5.084, 1.701, 11.002], [4.357, 10.012, 8.666], [9.771, 6.56, 7.892], [8.547, 7.064, 10.428], [6.4, 3.652, 7.858], [5.002, 7.804, 5.815], [8.697, 2.614, 5.331], [0.43, 7.655, 9.989], [8.28, 0.032, 5.358], [10.478, 0.182, 9.669], [9.303, 0.698, 12.202], [1.018, 1.629, 11.6], [9.104, 0.006, 8.82], [7.964, 0.959, 11.344], [2.945, 6.559, 9.853], [6.719, 10.214, 5.762], [3.318, 1.574, 5.504], [5.481, 2.404, 7.287], [1.742, 6.744, 12.12], [9.693, 10.014, 13.216], [8.514, 4.124, 5.889], [2.424, 0.792, 9.55], [6.064, 8.851, 5.138], [6.058, 3.048, 10.959], [6.632, 7.662, 12.125], [1.253, 4.799, 7.599], [1.008, 0.344, 18.458], [6.473, 2.116, 21.769], [9.056, 8.96, 19.507], [7.938, 2.114, 23.162], [1.845, 9.435, 18.399], [2.652, 4.034, 19.402], [1.22, 5.617, 21.772], [1.221, 9.121, 21.769], [1.223, 2.12, 21.779], [9.196, 9.13, 21.572], [3.984, 7.37, 23.528], [6.956, 0.488, 16.259], [5.534, 5.977, 17.997], [7.226, 2.253, 18.088], [6.79, 3.862, 23.591], [3.948, 9.131, 21.573], [5.054, 0.911, 15.44], [9.794, 2.469, 17.912], [3.983, 3.868, 23.539], [5.36, 7.365, 22.063], [7.943, 5.614, 23.161], [7.873, 7.349, 19.355], [1.546, 7.369, 23.581], [9.199, 2.118, 21.58], [5.354, 0.367, 22.061], [6.95, 7.263, 17.44], [4.625, 1.271, 17.572], [7.945, 0.22, 19.438], [10.604, 0.37, 22.064], [1.706, 3.264, 16.565], [4.003, 5.666, 19.376], [8.736, 2.289, 19.551], [6.796, 7.365, 23.587], [1.012, 3.67, 18.265], [8.899, 1.351, 16.2], [7.943, 9.118, 23.158], [6.314, 0.357, 18.24], [10.469, 0.256, 19.74], [0.286, 5.598, 18.028], [2.693, 5.617, 23.158], [6.47, 9.116, 21.773], [2.691, 2.118, 23.166], [9.23, 3.869, 23.535], [10.614, 5.409, 14.818], [1.539, 0.367, 23.59], [4.216, 2.764, 15.198], [2.774, 6.995, 18.547], [8.099, 5.4, 17.614], [10.286, 3.83, 19.992], [9.23, 0.366, 23.536], [10.435, 7.401, 19.943], [5.22, 3.837, 19.839], [9.199, 5.667, 19.411], [6.787, 0.367, 23.587], [7.822, 4.092, 19.756], [3.981, 0.37, 23.535], [1.542, 3.871, 23.593], [10.608, 7.37, 22.059], [6.549, 4.166, 18.135], [0.958, 7.562, 17.662], [10.607, 3.866, 22.067], [9.398, 0.031, 14.734], [9.197, 5.62, 21.575], [9.235, 7.371, 23.528], [3.95, 5.615, 21.575], [2.692, 9.122, 23.156], [3.948, 2.122, 21.581], [5.355, 3.863, 22.066], [1.204, 7.989, 15.768], [6.472, 5.613, 21.776], [3.886, 2.304, 19.213], [4.966, 7.301, 20.063], [0.348, 0.474, 16.976], [4.983, 0.494, 19.884], [8.396, 5.139, 14.991], [3.74, 5.148, 15.447], [1.998, 1.591, 18.839], [3.428, 4.843, 10.939], [1.808, 4.124, 14.733], [3.626, 10.192, 15.438], [1.521, 10.179, 15.241], [7.503, 7.044, 15.647], [3.899, 8.932, 19.273], [8.747, 6.112, 12.977], [0.738, 9.521, 13.318], [9.664, 8.537, 17.696], [1.373, 1.854, 14.077], [2.003, 1.988, 12.697], [5.823, 8.951, 17.922], [4.42, 3.783, 17.515], [8.735, 2.947, 15.286], [0.335, 7.232, 13.668], [2.437, 3.453, 12.552], [6.158, 4.228, 15.924], [4.618, 4.038, 15.966]]}, "run_times": ["melt and quench of 2 cells with the learned potential PET-MAD, 64 runs (166 atoms): 2,109 to 5,119 s each on 4 vCPUs (AMD EPYC, Intel Xeon).", "r²SCAN relaxation, 128 runs (166 atoms): 110 to 1,414 s each on 16 vCPUs (AMD EPYC, Intel Xeon).", "HSE06 single point, 4 runs (166 atoms): 738 to 1,141 s each on 16 vCPUs (Intel Xeon)."]}